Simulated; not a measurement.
{"formula": "La4PdSn", "space_group": "P2_1/m", "property": "magnetic ground state among collinear orders", "method": {"name": "r²SCAN", "program": "dft", "known_error": "On metals with no moment on V to Ni or in an f shell in our tests, it told rightly whether a magnet has a net moment or is an antiferromagnet in 4 of 7, gave moments to 7 of 18 that have no magnetic order, and made weak magnets' moments several times too large. Its competing phases and elements may have used any of our builds. Put on one zero, their energies agreed within 0.13 meV per atom in nine of ten, but about one magnetic run in fifty ended in another state."}, "notes": ["The moments are spins alone, and a site's is that within a sphere whose radius is about 0.4 of its atom's shortest bond.", "A label such as La1 counts that element's sites, in the structure's order.", "The values leave out spin–orbit coupling."], "caution": "Some of these results are doubtful; see the notes after them.", "structure": {"cell": {"a": 5.631, "b": 7.352, "c": 9.025, "beta": 99.44}, "sites": [["La", "2e", 0.159, 0.25, 0.042], ["La", "2e", 0.7841, 0.25, 0.631], ["La", "4f", 0.3236, 0.5261, 0.7314], ["Pd", "2e", 0.6544, 0.25, 0.9444], ["Sn", "2e", 0.2225, 0.25, 0.4134]], "relaxed_in": "r²SCAN", "starting_structure": "a calculated one from the Alexandria database"}, "values": {"magnetic_order": "antiferromagnetic", "kind_of_order_is_decided_in_this_method": false, "net_moment_μB_per_formula_unit": 0.0, "site_moments_μB": {"La1": [0.05, -0.05], "La2": [0.07, -0.07], "La3": [0.03, -0.03]}, "list_of_orders": [{"order": "the ground state's order", "energy_meV_per_magnetic_atom": -6.7}, {"order": "no moments", "energy_meV_per_magnetic_atom": 0}]}, "ground_state": {"method": "r²SCAN", "program": "dft", "energy_above_hull_meV_per_atom": 72}, "notes_on_the_results": {"notes": ["By their coarse meshes of k-points, the list's energies can be several meV off.", "The magnetic order is undecided, since the lowest states are too close to rank with confidence. The values are for one of them. Spins are parallel out to 3.96 Å, and opposed in all of the La1–La1 pairs at 4.10 Å and in all of the La1–La2 pairs at 4.69 Å. The spins form alternating (010) layers, 3.7 Å apart. Only some starts reach its moments, and DFT often gives such a metal moments that the real one lacks, so this one's may not be real.", "This is the lowest state found from ten collinear starts. The list's distances and energies, per magnetic atom, are from rougher runs with fewer k-points, on the structure to which parallel spins first relaxed. With the full k-points, and relaxed only where that promised a gain, this state lies 2.9 meV per magnetic atom below the state without moments. Relaxing this order promised next to no gain, so its structure is the one to which the parallel start relaxed. The atoms that count as magnetic here are half of the La."]}}